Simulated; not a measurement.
{"fragment": "CCHCHCHC", "formula": "C5H3", "covered_by": "Si*, 14 in the cell, or 14.4 a nm²", "face": "CsCl-type RuSi(110)", "about": "Part of a network of reactions for the thermal atomic layer deposition of RuSi on itself. The slab was cut from the crystal at rev-vdW-DF2's lattice (a = 2.931 Å), and is 6.3 Å thick, with its lowest 50% of atoms held and Ru and Si outermost. In rev-vdW-DF2 it had the lowest surface energy of 8 endings of 5 low-index faces that aren't polar, each in its smallest cell, at chemical potentials midway between those of the film's equilibria with its two neighbouring solids. In rev-vdW-DF2's tests of this slab with Cl, CO and an adatom, a finer k-mesh than the energies' moved an energy of adsorption by up to 0.03 eV (1.5%), a wider cell (where the site was the same) by 0.02 eV (1.1%), and more held layers by 0.04 eV (2.2%), where the percentages are of those energies' mean size. The film is taken to be this form of the crystal, though it may grow in another, or be amorphous.", "method": "Plane-wave PAW DFT in our DFT code. rev-vdW-DF2 made the structures and vibrations, from starts that learned potentials proposed, and r²SCAN+rVV10, optB88-vdW and RPBE are single points on those structures. optB88-vdW is close kin to rev-vdW-DF2, so their agreement shows little. RPBE has no dispersion, so it binds large fragments too weakly, to the slab and to each other. A star marks what is adsorbed. Energies are electronic, with no zero-point energy unless they say so. PET-MAD ran with D3 dispersion. The slab is Ru32Si32, with its lowest 32 atoms held, in a cell of 0.97 nm² by 25 Å, with a dipole correction. Its k-mesh is 2×2 shifted for structures and 3×3 for energies, which are extrapolated from a Gaussian smearing of 0.2 eV. Each energy had a search for lower electronic states. rev-vdW-DF2's also tested for a magnet, and the other methods have spin only where it found one. In a bond or a structure the slab's atoms are marked (s) and the layer's (l), and z is from the slab's highest atom under the layer alone. Atoms count as bonded within 1.22 times the sum of their covalent radii plus 0.1 Å, and hollows of different stacking aren't told apart. Wavenumbers are with the slab held still, so by the reduced mass the stretch of a bond to one of its atoms is too low, by up to about half where that atom is much the lighter. The layer is held still too, so the stretch of a heavy atom's bond to one of its light atoms can be several times too low. The layer serves as the surface. Its atoms stay near their places in the lowest arrangement found in which all touch the slab, and none of the slab's moves by over about 1.8 Å. Each energy is taken against that layer alone. Whatever the equation names is added to the whole layer. Whether such a layer would form, or last at a process's temperature, isn't tested here.", "the_layer_alone_in_rev-vdW-DF2": {"copies_by_their_bonds": {"Si to 1 Ru and 1 Si": 10, "Si to 2 Ru and 1 Si": 4}, "contacts_of_bonding_length_between_copies": {"Si–Si": 22}}, "known_errors": ["Against 9 binding energies of H, O and small molecules on Ru, Rh and Ir, derived from measurements, the mean absolute error was 0.33 eV (29% of the mean size) in rev-vdW-DF2, 0.49 (43%) in r²SCAN+rVV10, 0.33 (29%) in optB88-vdW and 0.29 (25%) in RPBE. In rev-vdW-DF2, all of them were too strong. RPBE's error is mostly that of NH₃ and two alkanes, which it binds too weakly or not at all. In rev-vdW-DF2, 7 differences between them of over 0.2 eV (0.61 on average) were 25% off, and 100% had the right sign. So rev-vdW-DF2 missed our pass mark (0.2 eV and 25%, with differences under 50% off and 85% right in sign). Trends between faces are barely tested. No measured case had a halogen, a precursor or a large ligand, or was on Mo or a compound.", "That check is of clean faces. Among spectators only two values were checked, water's binding among O on Ru and CO's barrier to burning among O on Rh (with 0.44 of a layer, against the measured 0.5), and the mean absolute error was 0.18 eV (20% of the mean size) in rev-vdW-DF2, 0.33 (37%) in r²SCAN+rVV10, 0.18 (21%) in optB88-vdW and 0.27 (30%) in RPBE. These are too few for a pass.", "A lower arrangement may exist. A fragment that is no step's reactant has seldom had such a start.", "Of 161 random states and tops on covered faces, a search twice as long from another seed found one lower by over 0.1 eV for 29 (18%), by 1.12 eV at most, and only a higher one for 25. It found one for 1 of the 2 that had none.", "In 14 random cases with no spin in the narrower cells, VASP's r²SCAN+rVV10 gave the saddles' heights over their two ends within 0.008 eV of this program's on average (1.0% of their mean size), and 0.04 eV at worst."], "search": "The learned potential PET-MAD relaxed 112 starts, and then 96 changes to the lowest. Another learned potential relaxed the lowest again, with more starts. DFT relaxed 3 of the proposed structures.", "reaction": "5 CH4(g) → CCHCHCHC* + 8.5 H2(g)", "its_energy_eV": {"covered": {"rev-vdW-DF2": 5.57, "r²SCAN+rVV10": 6.31, "optB88-vdW": 5.34, "RPBE": 6.98, "range": "1.64 eV, 27% of their mean size (0.97 eV without RPBE)", "signs": "agree"}, "clean": {"rev-vdW-DF2": 6.49, "r²SCAN+rVV10": 7.29, "optB88-vdW": 6.52, "RPBE": 8.25}}, "rise_from_the_clean_face_eV": {"rev-vdW-DF2": -0.92, "r²SCAN+rVV10": -0.98, "optB88-vdW": -1.18, "RPBE": -1.27, "range": "0.35 eV, 32% of their mean size (0.26 eV without RPBE)", "signs": "agree"}, "in_rev-vdW-DF2": {"bonded": "C to 3 Si; C to 2 Si", "bonded_on_the_clean_face": "C to 2 Ru and 1 Si (×2); C to 1 Ru", "bonds_to_the_slab_Å": {"C1–Si(l)": [1.89, 1.92, 1.93], "C8–Si(l)": [1.84, 1.86]}, "own_bonds_Å": {"C1–C2": 1.47, "C2–H3": 1.09, "C2–C4": 1.37, "C4–H5": 1.09, "C4–C6": 1.45, "C6–H7": 1.1, "C6–C8": 1.37}, "bader_charge_e": -3.35, "bader_charges_e": {"C1": -1.9, "C2": -0.02, "H3": 0.03, "C4": -0.03, "H5": 0.02, "C6": -0.01, "H7": 0.01, "C8": -1.45}, "work_function_eV": {"the_layer_alone": 4.31, "with_it": 4.06}, "wavenumbers_cm-1": "89 191 223 355 372 449 465 539 628 714 741 879 899 939 963 1093 1203 1287 1377 1450 1550 2989 3029 3071", "structure_Å": "C1 0.00 0.00 3.30; C2 -0.25 -0.04 4.75; H3 0.22 0.72 5.38; C4 -1.08 -0.95 5.34; H5 -1.25 -0.85 6.41; C6 -1.77 -2.05 4.68; H7 -2.48 -2.60 5.31; C8 -1.57 -2.45 3.39; Si(l) -1.45 0.62 2.20; Si(l) 1.49 0.68 2.37; Si(l) -0.26 -1.65 2.35; Si(l) -2.18 -3.84 2.34"}, "doubts": ["Some of these results are doubtful; see the notes after them."], "notes_on_the_results": {"doubts": ["CCHCHCHC* moves distant atoms of the slab or the layer by up to 0.51 Å, so its energy may include a change of the face itself."]}, "run_times": ["a search for a fragment's layers with the learned potential PET-MAD (84 atoms): 1,604 s on 16 vCPUs (AMD EPYC).", "anneals by molecular dynamics, and relaxations with a learned potential, and not DFT (78 atoms): 102 s on one shared H100.", "relaxations with a learned potential, and not DFT, 2 runs (78 to 86 atoms): 2 to 36 s each on one shared H100.", "rev-vdW-DF2 relaxation of a slab in our DFT code, 8 runs (78 to 86 atoms): 53 to 91 s each on 16 vCPUs (AMD EPYC).", "rev-vdW-DF2 single point on a slab in our DFT code, with a search for lower electronic states, 4 runs (78 to 86 atoms): 32 to 306 s each on 16 vCPUs (AMD EPYC, Intel Xeon).", "a search for a fragment's poses with the learned potential PET-MAD (86 atoms): 654 s on 16 vCPUs (AMD EPYC).", "r²SCAN+rVV10 single point on a slab in our DFT code, with a search for lower electronic states, 2 runs (78 to 86 atoms): 114 to 168 s each on 16 vCPUs (AMD EPYC).", "optB88-vdW single point on a slab in our DFT code, with a search for lower electronic states, 2 runs (78 to 86 atoms): 35 to 37 s each on 16 vCPUs (AMD EPYC).", "RPBE single point on a slab in our DFT code, with a search for lower electronic states, 2 runs (78 to 86 atoms): 26 to 36 s each on 16 vCPUs (AMD EPYC).", "rev-vdW-DF2 force constants of an adsorbate by finite differences in our DFT code, 2 runs (86 atoms): 288 to 645 s each on 16 vCPUs (AMD EPYC, Intel Xeon)."]}